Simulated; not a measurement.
{"formula": "Ba2Ni3", "space_group": "P-3m1", "property": "one free layer's structure and bands, and the energy to peel it off the crystal", "method": {"name": "r²SCAN+rVV10", "program": "dft", "known_error": "Layers with moments or a Hubbard U are all but untested against measurement, and in our tests of r²SCAN+rVV10 on others its exfoliation energies lay within the wide scatter of measurements for three crystals and 35% under the one measurement for a fourth, and of gapless layers only graphene has been compared, whose work function it put 0.3 eV too low."}, "notes": ["Those differ slightly, which adds to the error of any difference between the runs, and can by itself fail a check.", "The layer's values leave out spin–orbit coupling.", "The free layer keeps the order of spins that it has within the crystal, and no other was tried.", "r²SCAN can give a metal moments that the real one lacks, so the layer's may be false, and so may the bands that it has with them.", "The layer was relaxed with about 14 Å of vacuum between its images, keeping its symmetry, and wasn't tested for distortions or unstable vibrations. Its cell is converged to about 0.3% by its stress, with any steps made between relaxations in fixed cells.", "The space group and the ground state are the bulk crystal's, as are the sizes of the errors in the later notes, though their warnings about the method hold for the layer too."], "caution": "Some of these results are doubtful; see the notes after them.", "values": {"exfoliation_energy_meV_per_Å2": 42.2, "exfoliation_energy_meV_per_atom": 125, "layer_band_gap_eV": 0.0, "layer_states_at_fermi_level_per_eV_per_atom": 0.92, "layer_work_function_eV": 2.77, "layer_magnetic_order": "ferromagnetic", "layer_net_moment_μB_per_formula_unit": 1.3, "layer_thickness_between_outermost_nuclei_Å": 4.82, "layer_strain_when_freed_percent": 0.3, "layer_spacing_in_the_crystal_Å": 9.15, "shortest_contact_between_layers_Å": 4.87}, "structure": {"free_layer": {"layer_group_in_its_standard_setting": "p-3m1", "cell": {"a": 4.155, "b": 4.155, "gamma": 120.0}, "columns": ["element", "x", "y", "height_Å", "moment_within_its_sphere_μB"], "atoms": [["Ba", 0.3333, 0.6667, -2.409, 0.02], ["Ba", 0.6667, 0.3333, 2.409, 0.02], ["Ni", 0.6667, 0.3333, -0.299, 0.22], ["Ni", 0.0, 0.0, 0.0, 0.45], ["Ni", 0.3333, 0.6667, 0.299, 0.22]], "relaxed_in": "r²SCAN+rVV10"}, "bulk_crystal": {"cell": {"a": 4.142, "c": 9.151}, "sites": [["Ba", "2d", "1/3", "2/3", 0.2684], ["Ni", "1a", 0, 0, 0], ["Ni", "2d", "1/3", "2/3", 0.9695]], "relaxed_in": "r²SCAN+rVV10", "starting_structure": "a calculated one from the Open Quantum Materials Database"}}, "ground_state": {"method": "r²SCAN+rVV10", "program": "dft", "energy_above_hull_meV_per_atom": 0, "magnetic_order": "ferromagnetic", "kind_of_order_is_decided_in_this_method": false}, "notes_on_the_results": {"notes": ["The shortest contact between the crystal's layers is Ba–Ba, which may be partly a chemical bond, unlike those in the van der Waals crystals of our tests.", "The remaining notes are on the crystal's structure and ground state.", "The magnetic order is undecided, since the lowest states are too close to rank with confidence. DFT often gives a metal weak moments that the real one lacks, so this one's may not be real."]}, "run_times": {"this_property": ["r²SCAN+rVV10 single point, 4 runs (5 atoms, 1,568 k-points, spin-polarised): 17 to 71 s each on 16 vCPUs (AMD EPYC), summing to 2.5 min.", "r²SCAN+rVV10 single point, 2 runs (5 atoms, spin-polarised, cell with vacuum): 63 s (196 k-points) and 69 s (169 k-points) on 4 vCPUs (AMD EPYC).", "r²SCAN+rVV10 relaxation in a fixed cell, 3 runs (5 atoms, 196 k-points, spin-polarised, cell with vacuum): from 52 s (3 steps) to 65 s (4 steps) on 16 vCPUs (AMD EPYC), summing to 2.9 min.", "r²SCAN+rVV10 single point with band energies (5 atoms, 169 k-points, bands at 115 k-points, spin-polarised, cell with vacuum): 28 s on 16 vCPUs (AMD EPYC).", "Together these used 1.7 vCPU-hours."]}}